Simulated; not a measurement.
{"formula": "La2YScS6", "space_group": "P2_1/c", "property": "effective masses", "method": {"name": "r²SCAN without spin–orbit coupling or phonons, as the bare bands' conductivity masses, averaged over each edge's carriers at 300 K", "program": "The DFT code and BoltzTraP2 26.3.1", "known_error": "In our tests against HSE06 with spin–orbit coupling, r²SCAN's mean masses were 8% off for the electrons of 12 semiconductors and 13% off for the holes of nine, which were mostly too light."}, "notes": ["A carrier's mass is the harmonic mean over directions.", "The distance to the next band is the least at one k-point, among the states within 0.1 eV of the edge.", "The remaining notes are on the crystal's structure and ground state.", "The gap in r²SCAN is typically 20 to 30% too narrow, by our tests."], "values": {"electron_mass_mₑ": 1.5, "electron_masses_by_direction_mₑ": {"along b": 0.97, "at 7° from the normal to the ab plane": 1.6, "at 7° from a": 3.1}, "electron_density_of_states_mass_mₑ": 1.5, "effective_density_of_conduction_states_at_300_K_per_cm3": 4.7e+19, "conduction_bottom_at": "Γ", "distance_to_the_next_conduction_band_eV": 0.06, "hole_mass_mₑ": 0.64, "hole_masses_by_direction_mₑ": {"at 5° from the normal to the ab plane": 0.3, "at 5° from a": 1.4, "along b": 1.5}, "hole_density_of_states_mass_mₑ": 0.8, "effective_density_of_valence_states_at_300_K_per_cm3": 1.8e+19, "valence_top_at": "Γ", "distance_to_the_next_valence_band_eV": 0.12}, "structure": {"cell": {"a": 6.696, "b": 7.32, "c": 11.844, "beta": 123.84}, "sites": [["La", "4e", 0.2849, 0.0918, 0.7512], ["Y", "2a", 0, 0, 0], ["Sc", "2d", 0.5, 0, 0.5], ["S", "4e", 0.1272, 0.0435, 0.2576], ["S", "4e", 0.2519, 0.6831, 0.0639], ["S", "4e", 0.3914, 0.1943, 0.0655]], "relaxed_in": "r²SCAN", "starting_structure": "a calculated one from the Alexandria database"}, "ground_state": {"method": "r²SCAN", "program": "dft", "energy_above_hull_meV_per_atom": 12, "magnetic_order": "none"}, "run_times": {"this_property": ["r²SCAN single point with band energies, 6 runs (20 atoms, 24 k-points): from 18 s (bands at 39 k-points) to 36 s (bands at 320 k-points) on 16 vCPUs (AMD EPYC), summing to 2.8 min.", "BoltzTraP2, band interpolation and Boltzmann transport (20 atoms, 8 bands, 616 irreducible k-points): 16 s on 4 vCPUs (AMD EPYC).", "Together these used 46 vCPU-minutes."]}}